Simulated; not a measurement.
{"property": "core-level binding energies and their shifts (XPS)", "surface": "bare Mo(110)", "species": "SiMe3F (fluorotrimethylsilane), adsorbed whole. Its F is bonded to 1 Mo of the surface.", "structure_from": "r²SCAN+rVV10 in our DFT code relaxed it, after a search with a learned potential. It's the lowest structure found in which the adsorbate stays whole, but the search also met a lower product of a reaction. In that functional it lies at -0.69 eV from the clean slab and the free adsorbate.", "series": ["Core levels after adsorption of trimethylsilyl compounds, Me3SiX, on bare Mo(110), changing the group X", "Core levels after adsorption of SiMe3F on the close-packed faces of bare metals, changing the metal", "Core levels after adsorption of SiMe3F on the metals, nitrides and oxides that meet in selective deposition, changing the surface"], "slab": "The slab was cut from the bulk crystal, with 4 atomic layers. The lowest 2 are held at the bulk's places. Here its cell has 64 Mo, Si, 3 C, 9 H and F in all, on 1.12 nm², which makes 0.89 of the added species per nm².", "definition": "A binding energy is the energy that takes one electron out of that atom's core shell, with the other electrons relaxed and the nuclei held, as in the main line of an X-ray photoelectron spectrum (XPS). It counts from the Fermi level. For a shift from a gas, the clean face's work function is added. A shift is this line less the other, so that a positive one is a higher binding energy. Its initial-state part is the change in the depth of the shell's Kohn–Sham level without a hole, and its final-state part is the rest, which is negative where the hole is better screened. Satellites, multiplets and vibrations are left out.", "method": "Plane-wave PAW DFT in VASP 6.6.1, in r²SCAN, RPBE and PBEsol, all on that one structure, with a cutoff of 450 eV, real-space projectors, Gaussian smearing of 0.15 eV, a Γ-centred 3×3 mesh, and the Coulomb kernel cut off across the vacuum. The PAW files are Mo_sv, Si_GW, C, H and F. Each energy is the difference of two self-consistent total energies, with and without the hole (ΔSCF). The hole is spherical and has no spin, and the rest of the core is frozen. The runs have no spin. The electron goes to the Fermi level. Our own classical correction, for a charge and its mirror image with the calculated dipole, takes out the repulsion of the hole's periodic images. Charges are Bader's, from critic2, and count the hole's own. They're only a rough guide to a shift, since a hole makes its atom's basin swell, and the border between two atoms of one element moves easily. So a species' gain of Bader electrons overstates what the hole draws from the slab, most of all where its atom is bonded to the surface. A bond here is a distance within about 0.4 Å of the sum of two covalent radii.", "scale": "The calculation gives only differences, so each functional is made to match one measured line of each element, which no shift depends on: Si 2p3/2 at 107.1 eV in SiH4 gas (our estimate from the 107.3 eV that Ozaki et al., 2016 give for Si 2p, which we take for the doublet's centre); F 1s at 694.31 eV in HF gas (as given by Beach, 1985); C 1s at 290.84 eV in CH4 gas (as given by Wang and Chong, 2025); Mo 3d5/2 at 227.9 eV from the Fermi level in molybdenum (as given by the X-Ray Data Booklet).", "known_errors": "Our lab check was on faces of metals, clean and with atoms or small molecules. r²SCAN missed 19 measured shifts of the substrate's own top atoms by 0.07 eV on average, or 20% of their mean size (RPBE by 0.06 eV and PBEsol by 0.06 eV), and by 0.1 at most, and had the right sign in 15 of the 15 of 0.2 eV or more. It missed 34 binding energies by 0.20 eV on average, or 0.05% (RPBE by 0.26 eV and PBEsol by 0.27 eV), and by 0.7 at most. In a change of those from one species or surface to another it missed by 0.29 eV, or 23% of the changes' mean size. That met our own marks. It had no case like this one, with such a species on this sort of substrate, so these values' errors may be larger. On the molecules by which we chose the PAW files, r²SCAN's shifts differed on average from those of all-electron PySCF, whose whole core relaxes, by 0.18 eV for Si (7%; 6 molecules; 0.11 eV in the final-state part alone), 0.03 eV for F (3%; 8 molecules; 0.01 eV in the final-state part alone), 0.05 eV for C (1%; 10 molecules; 0.03 eV in the final-state part alone) and 0.17 eV for Mo (3%; 4 molecules; 0.04 eV in the final-state part alone). In tests on Al, Cu or Ru, a line moved by 0.02 eV on average and 0.07 at most with the holes twice as far apart, at the same coverage (6 holes, in PBEsol); by 0.01 eV on average and 0.02 at most with a finer k-mesh (6 holes, in PBEsol); by 0.04 eV on average and 0.14 at most with a cutoff of 600 eV and exact projectors (6 holes, in r²SCAN). At the top of a tall species the holes' distance moved one by 0.11 eV. No thicker slab of a metal was tested. No shift of a surface species from a free molecule was checked against measurements, and such a one also has the error of the face's vacuum level. The lines are for this coverage, and include the field of the species in the other cells. In three PBEsol tests outside metals, a quarter of the coverage moved a line by 0.14 to 0.37 eV, or 14 to 27% of the species' change to the vacuum level. A line also depends on its structure: bonds 0.02 Å shorter moved one molecule's Hf 4f by 0.22 eV.", "substrate": {"about": "Its own lines are of a hole in a supercell of 64 atoms of the bulk crystal, at the slab's calculated lattice. The scales' crystals have lattices of their own, so even a pure metal's line can differ a little from the one that sets its scale.", "binding_energy_eV": {"Mo 3d5/2": {"r²SCAN": 227.9, "RPBE": 227.9, "PBEsol": 227.9}}, "clean_face's_work_function_eV": {"r²SCAN": 4.63, "RPBE": 4.45, "PBEsol": 4.74}, "work_function_with_the_species_in_r²SCAN_eV": 3.64}, "lines": [{"line": "Si 2p3/2", "atom": "Si1", "which_is": "Si in SiMe3F, bonded to F and 3 C", "atoms_like_it_with_itself": 1, "bond_lengths_ang": {"F": [1.65], "C": [1.85, 1.85, 1.85]}, "height_over_the_clean_face's_outermost_heavy_atom_ang": 3.8, "doubt": "With a hole in every cell the work function is under 2 eV, so the species probably draws too many electrons. In one such test, putting the holes twice as far apart cut those by 30%, and the line by 0.11 eV.", "binding_energy_eV": {"r²SCAN": 102.02, "RPBE": 101.93, "PBEsol": 101.81}, "shifts": [{"from": "free SiMe3F's Si bonded to F and 3 C", "eV": {"r²SCAN": -0.4, "RPBE": -0.57, "PBEsol": -0.46}, "initial-state_part_in_r²SCAN_eV": 1.37, "final-state_part_in_r²SCAN_eV": -1.77}], "in_r²SCAN": {"bader_charge_without_and_with_the_hole_e": [2.9, 2.17], "species'_gain_of_bader_electrons_with_the_hole": 0.37, "correction_for_the_hole's_images_already_included_eV": -0.12}}, {"line": "F 1s", "atom": "F2", "which_is": "F in SiMe3F, bonded to Si, and to Mo of the surface", "atoms_like_it_with_itself": 1, "bond_lengths_ang": {"Si": [1.65], "surface Mo": [2.33]}, "height_over_the_clean_face's_outermost_heavy_atom_ang": 2.4, "binding_energy_eV": {"r²SCAN": 686.59, "RPBE": 686.45, "PBEsol": 686.45}, "shifts": [{"from": "free SiMe3F's F bonded to Si", "eV": {"r²SCAN": -0.64, "RPBE": -0.82, "PBEsol": -0.65}, "initial-state_part_in_r²SCAN_eV": 2.09, "final-state_part_in_r²SCAN_eV": -2.73}], "in_r²SCAN": {"bader_charge_without_and_with_the_hole_e": [-0.89, -0.13], "species'_gain_of_bader_electrons_with_the_hole": 0.24, "correction_for_the_hole's_images_already_included_eV": -0.05}}, {"line": "C 1s", "atom": "C3", "which_is": "C in SiMe3F, bonded to 3 H and Si", "atoms_like_it_with_itself": 3, "bond_lengths_ang": {"H": [1.09, 1.09, 1.1], "Si": [1.85]}, "height_over_the_clean_face's_outermost_heavy_atom_ang": 3.7, "doubt": "With a hole in every cell the work function is under 2 eV, so the species probably draws too many electrons. In one such test, putting the holes twice as far apart cut those by 30%, and the line by 0.11 eV.", "binding_energy_eV": {"r²SCAN": 284.52, "RPBE": 284.54, "PBEsol": 284.45}, "shifts": [{"from": "free SiMe3F's C bonded to 3 H and Si", "eV": {"r²SCAN": -0.98, "RPBE": -1.11, "PBEsol": -1.0}, "initial-state_part_in_r²SCAN_eV": 1.04, "final-state_part_in_r²SCAN_eV": -2.02}], "in_r²SCAN": {"bader_charge_without_and_with_the_hole_e": [-0.78, -1.47], "species'_gain_of_bader_electrons_with_the_hole": 0.3, "range_of_the_like_atoms'_initial-state_shifts_from_this_one_eV": [-0.01, 0.05], "correction_for_the_hole's_images_already_included_eV": -0.11}}, {"line": "Mo 3d5/2", "atom": "Mo4", "which_is": "surface Mo bonded to 10 Mo, and to F of the species", "atoms_like_it_with_itself": 1, "bond_lengths_ang": {"Mo": "2.70 to 3.16", "species F": [2.33]}, "height_over_the_clean_face's_outermost_heavy_atom_ang": 0.1, "binding_energy_eV": {"r²SCAN": 227.84, "RPBE": 227.81, "PBEsol": 227.83}, "shifts": [{"from": "the substrate's own line", "eV": {"r²SCAN": -0.05, "RPBE": -0.08, "PBEsol": -0.07}, "initial-state_part_in_r²SCAN_eV": 0.1, "final-state_part_in_r²SCAN_eV": -0.15}], "in_r²SCAN": {"bader_charge_without_and_with_the_hole_e": [0.14, -0.28], "correction_for_the_hole's_images_already_included_eV": 0.0}}], "agreement_of_the_functionals": {"shifts_whose_sign_they_agree_on": 3, "shifts_whose_sign_they_disagree_on": 0, "other_shifts_within_0.1_eV_of_zero_in_one_or_more": 1, "their_mean_span": "0.13 eV, or 25% of the shifts' mean size"}, "clean_face's_top_atoms'_binding_energies_in_r²SCAN_eV": ["Mo bonded to 10 Mo, 0.0 Å deep: 227.71", "Mo bonded to 14 Mo, 2.1 Å deep: 228.03"], "structure": {"about": "In Å, with z along the outward normal. The atoms with lines are numbered, and the rest of the species and the slab's nearest atoms follow.", "cell_ang": [[10.891, 0.0, 0.0], [-3.63, 10.268, 0.0], [0.0, 0.0, 23.0]], "atoms": ["Si1 0.00 0.00 0.00", "F2 0.73 -0.56 -1.37", "C3 0.06 1.85 -0.09", "Mo4 0.66 -0.52 -3.70", "C 1.04 -0.69 1.36", "H 1.06 -1.79 1.33", "H 0.66 -0.39 2.34", "H 2.07 -0.34 1.28", "H 1.08 2.21 -0.26", "H -0.57 2.23 -0.90", "H -0.30 2.29 0.84", "C -1.72 -0.67 -0.02", "H -2.31 -0.24 -0.83", "H -2.24 -0.43 0.92", "H -1.73 -1.76 -0.14", "Mo -0.25 -1.80 -5.90", "Mo 1.56 0.76 -5.90", "Mo -0.25 2.07 -3.78", "Mo 1.56 -3.10 -3.79", "Mo 3.39 -0.51 -3.79", "Mo -2.08 -0.52 -3.79", "Mo -1.15 0.76 -5.90", "Mo 2.46 -1.79 -5.90", "Mo 2.48 2.06 -3.78", "Mo -1.17 -3.10 -3.78"]}, "run_times": ["the ground state of a slab in VASP, in PBEsol and then RPBE and then r²SCAN (78 atoms): 2,958 s on 16 vCPUs (AMD EPYC).", "a core hole of a slab in VASP, in PBEsol and then RPBE and then r²SCAN, 4 runs (78 atoms): 2,228 to 4,370 s each on 16 vCPUs (AMD EPYC, Intel Xeon)."]}